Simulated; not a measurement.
{"formula": "K2ReBr6", "space_group": "Fm-3m", "property": "refractive index and optical absorption", "method": {"name": "r²SCAN+rVV10 by independent particles, moved to HSE06's gap, without excitons, local fields, phonons or spin–orbit coupling", "program": "dft", "known_error": "We have no test on magnets, and in our tests on 54 other crystals with direct gaps over 1.2 eV, it missed the refractive index measured below the gap by 3% on average."}, "notes": ["In a magnet one shift for all transitions is crude, and those within an ion's own shell, which colour many such crystals, are missing. Its magnetic order, with its orbitals, has less symmetry than the given structure, and so adds to any difference between polarisations. Domains, or warmth, would average that part out. If p, d or f levels of Re form a band edge, spin–orbit coupling mixes them, which can brighten a weak or forbidden transition, though not one that parity forbids.", "Spin–orbit coupling, which is left out, may change the gap and this spectrum.", "The onsets share the error of HSE06's gap. In our one test on a magnet of a 4d or 5d metal HSE06's gap was about 2 eV wider than the measured one, and in 44 magnetic insulators of 3d metals it missed by 0.7 eV on average.", "The remaining notes are on the crystal's structure and ground state.", "Without a U, the gap in r²SCAN+rVV10 of a compound with moments on an open d shell can be several times too narrow.", "The magnetic orders were compared without spin–orbit coupling, which is strong on Re, and can change which is lowest.", "r²SCAN+rVV10 can choose the wrong magnetic order, or give one to a crystal that really has none."], "caution": "Some of these results are doubtful; see the notes after them.", "values": {"refractive_index_at_long_wavelengths": 1.99, "electronic_permittivity": 3.97, "refractive_index_at_589_nm": 2.1, "abbe_number": null, "onset_of_direct_absorption_at_1_per_μm_eV": 3.03, "onset_above_band_gap_eV": 0.52, "onset_of_direct_absorption_at_10_per_μm_eV": 3.07, "direct_absorption_at_589_nm_per_μm": 0, "efficiency_of_an_ideal_solar_cell_0.5_μm_thick_by_direct_absorption_percent": 3.1}, "structure": {"cell": {"a": 10.303}, "sites": [["K", "8c", 0.25, 0.25, 0.25], ["Re", "4a", 0, 0, 0], ["Br", "24e", 0.2439, 0, 0]], "relaxed_in": "r²SCAN+rVV10", "starting_structure": "a measured one from the Crystallography Open Database"}, "ground_state": {"method": "r²SCAN+rVV10", "program": "dft", "energy_above_hull_meV_per_atom": 0, "magnetic_order": "antiferromagnetic"}, "notes_on_the_results": {"notes": ["Every transition is moved up by 0.96 eV, which makes the least direct gap 2.77 eV, as in HSE06. The band gap in HSE06 is 2.51 eV, and without phonons nothing is absorbed between the two.", "The transition across r²SCAN+rVV10's least direct gap is forbidden or nearly so: its Kane energy 2|p|²/m is under 0.01 eV. The first transition at that point whose mean Kane energy is 1 eV or more lies 0.98 eV higher.", "Up to 10 eV, the mean ε₂, smoothed, has 7 peaks, of which the lowest in energy and the most prominent are 2.4 at 3.1 eV, 4.0 at 4.0 eV, 3.4 at 6.0 eV and 5.6 at 9.5 eV.", "The mean index rises by 0.1098 from 656 to 486 nm, for an Abbe number of 10.0, which doesn't count, since with phonons the crystal would absorb some of that light across its indirect gap.", "Sunlight (AM1.5G) offers 6.1 mA/cm² above the band gap of 2.51 eV, of which a film 500 nm thick on a mirror, with no reflection at its front, absorbs 1.5 by direct transitions. With only the radiative loss of a perfect absorber with that gap, a film's efficiency would be 3.1%.", "The order of its spins splits polarisations that the given structure makes alike, so the spread of the onsets is unsure, and the birefringence may owe something to that order."]}, "run_times": {"this_property": ["HSE06 single point with band energies (18 atoms, 18 k-points, bands at 6 k-points, spin-polarised): 42 s on 16 vCPUs (AMD EPYC).", "r²SCAN+rVV10 single point with independent-particle optics, 2 runs (18 atoms, 108 k-points, spin-polarised): 23 s (1 k-point for the optics, 45 empty bands) and 6.0 min (106 empty bands) on 16 vCPUs (AMD EPYC).", "Together these used 1.9 vCPU-hours."]}}